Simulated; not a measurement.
{"formula": "KSrOsO4", "space_group": "I4mm", "property": "relaxed structure and formation energy", "method": {"name": "r²SCAN", "program": "dft", "known_error": "On oxides and halides in our tests, it missed measured formation enthalpies by 0.07 eV per atom and volumes by 1% on average. Its competing phases and elements may have used any of our builds. Put on one zero, their energies agreed within 0.13 meV per atom in nine of ten, but about one magnetic run in fifty ended in another state."}, "notes": ["A learned potential took the relaxation's first steps, and DFT finished it. No distortion of lower symmetry was looked for, except any that an order of spins or orbitals brings, so the crystal may be unstable against one.", "The values with spin–orbit coupling rest on a further run, with no atom moved and the spins started along c. All the others leave it out.", "The hull is built from a list of measured and predicted phases of these elements, in the same method. Most of those were relaxed by a learned potential and then loosely by DFT, which in a few left the potential's cell as it was.", "In our tests the cohesive energies of 22 transition metals missed by 0.4 eV per atom on average, and a compound carries its elements' errors in proportion.", "A label such as O1 counts that element's sites, in the structure's order.", "The formation energy is relative to bcc K, fcc Sr (ferromagnetic in r²SCAN, unlike the real metal; the moments lower that metal by about 8 meV per Sr atom), hcp Os and O₂ molecules.", "Our list of phases has no other structure of this formula, so none was compared.", "Its gap is called direct or indirect in the zone of the magnetic cell, which is twice as large as the crystal's primitive cell and folds its bands.", "The magnetic orders were compared without spin–orbit coupling, which is strong on Os, and can change which is lowest.", "r²SCAN can choose the wrong magnetic order, or give one to a crystal that really has none."], "caution": "Some of these results are doubtful; see the notes after them.", "values": {"formation_energy_eV_per_atom": -1.944, "energy_above_hull_meV_per_atom": 12, "cohesive_energy_eV_per_atom": 5.11, "band_gap_eV": 0.83, "gap_is_direct": false, "least_direct_gap_eV": 0.94, "density_g_per_cm3": 6.5, "volume_Å3_per_atom": 13.9, "magnetic_order": "antiferromagnetic", "kind_of_order_is_decided_in_this_method": true, "net_moment_μB_per_formula_unit": 0.0, "formation_energy_with_spin_orbit_eV_per_atom": -1.948, "band_gap_with_spin_orbit_eV": 0.73, "dimensions_of_bonding": 3, "is_polar": true, "nearest_neighbours_Å": {"Os–O": 1.93, "Sr–O": 2.51, "K–O": 2.56}, "neighbours": {"K": "9 O (1 at 2.56, 4 at 2.74 and 4 at 2.79 Å)", "Sr": "9 O (1 at 2.51, 4 at 2.72 and 4 at 2.74 Å)", "Os": "6 O (1 at 1.93, 4 at 1.94 and 1 at 2.01 Å) [OsO₆ octahedron, angles 87 to 93°]", "O1": "1 Os at 1.93 Å, 1 Sr at 2.51 Å and 4 K at 2.74 Å", "O2": "1 Os at 2.01 Å, 1 K at 2.56 Å and 4 Sr at 2.74 Å", "O3": "2 Os at 1.94 Å (173° apart), 2 Sr at 2.72 Å and 2 K at 2.79 Å"}, "shortest_distances_of_other_pairs_Å": {"K–Os": 3.33, "Sr–Os": 3.41, "K–Sr": 3.75, "K–K": 3.88, "Sr–Sr": 3.88, "Os–Os": 3.88}, "lowest_mixture_of_other_formulas": [{"formula": "K2SrOs2O7", "space_group": "I4/mmm", "share_of_atoms": 0.571, "formation_energy_eV_per_atom": -1.765, "structure_is_from": "our own calculations"}, {"formula": "KSr2OsO5", "space_group": "Immm", "share_of_atoms": 0.429, "formation_energy_eV_per_atom": -2.212, "structure_is_from": "Alexandria"}], "energy_above_that_mixture_meV_per_atom": 12}, "structure": {"cell": {"a": 3.881, "c": 12.917}, "sites": [["K", "2a", 0, 0, 0], ["Sr", "2a", 0, 0, 0.3027], ["Os", "2a", 0, 0, 0.6465], ["O", "2a", 0, 0, 0.497], ["O", "2a", 0, 0, 0.8019], ["O", "4b", 0, 0.5, 0.1551]], "relaxed_in": "r²SCAN", "before_relaxation": {"source": "a calculated one from the Alexandria database", "space_group": "I4mm", "cell": {"a": 3.878, "c": 13.191}, "sites": [["K", "2a", 0, 0, 0], ["Sr", "2a", 0, 0, 0.3078], ["Os", "2a", 0, 0, 0.6481], ["O", "2a", 0, 0, 0.4978], ["O", "2a", 0, 0, 0.8047], ["O", "4b", 0, 0.5, 0.1541]]}}, "notes_on_the_results": {"notes": ["Through its 9 O, Sr shares faces with 4 Sr and 4 Os, and corners with 4 Sr and 1 Os. Through its 6 O, Os shares faces with 4 Sr, and corners with 1 Sr and 4 Os (Os–O–Os 173°). That count leaves out K.", "Without a U, the gap in r²SCAN of a compound with moments on an open d shell can be several times too narrow."]}, "run_times": {"relaxation_and_ground_state": ["The learned potential PET-MAD, first guess at the structure, which DFT may not use (7 atoms): 11 s on 4 vCPUs (AMD EPYC).", "r²SCAN single point, 6 runs: from 9 s (7 atoms, 288 k-points, light settings) to 25 s (7 atoms, 972 k-points, spin-polarised) on 4 vCPUs (Intel Xeon), summing to 98 s.", "r²SCAN single point, 2 runs (14 atoms, spin-polarised): 11 s (200 k-points) and 15 s (144 k-points, light settings) on 16 vCPUs (Intel Xeon).", "r²SCAN relaxation, 3 runs (spin-polarised): from 14 s (7 atoms, 400 k-points, 5 steps) to 25 s (7 atoms, 400 k-points, 8 steps) on 16 vCPUs (Intel Xeon), summing to 59 s.", "r²SCAN relaxation (7 atoms, 400 k-points, 8 steps): 19 s on 4 vCPUs (Intel Xeon).", "r²SCAN single point with band energies, 3 runs (14 atoms, 200 k-points, spin-polarised): from 16 s (bands at 8 k-points) to 35 s (bands at 134 k-points) on 16 vCPUs (Intel Xeon), summing to 75 s.", "r²SCAN single point with band energies (14 atoms, 64 k-points, bands at 10 k-points, spin-polarised): 26 s on 4 vCPUs (Intel Xeon).", "r²SCAN+SOC single point with band energies (14 atoms, 64 k-points, bands at 10 k-points): 17 s on 16 vCPUs (Intel Xeon).", "Together these used 57 vCPU-minutes."]}}